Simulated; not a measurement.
{"formula": "Ta2Fe3Pt4", "space_group": "C2/m", "property": "magnetic moments under pressure", "method": {"name": "r²SCAN, from cells of slightly less and more volume with the shape and atoms relaxed, at 0 K", "program": "dft", "known_error": "In our tests of r²SCAN on three strongly magnetic metals, the net moment's fall with pressure was within 12% of the measured one in two of them, but three times too small in YFe₂, and in 29 crystals whose d ln m/d ln V was 1 or more, another meta-GGA found no magnetic order in half, and typically differed by a factor of two in the rest."}, "notes": ["The values leave out spin–orbit coupling.", "The remaining notes are on the crystal's structure and ground state.", "r²SCAN puts the magnetic metals Cr, Fe and Co too low in energy beside many of their compounds, so one that has been made can seem unstable, most of all where that element is among its competing phases.", "r²SCAN can give a metal moments that are too large, or that the real one lacks, and can choose the wrong order."], "values": {"log_moment_slope_with_log_volume": 0.77, "hydrostatic_bulk_modulus_GPa": 227}, "structure": {"cell": {"a": 8.802, "b": 3.84, "c": 8.256, "beta": 108.52}, "sites": [["Ta", "4i", 0.3324, 0, 0.7769], ["Fe", "2a", 0, 0, 0], ["Fe", "4i", 0.3366, 0, 0.4477], ["Pt", "4i", 0.0072, 0, 0.3356], ["Pt", "4i", 0.3336, 0, 0.1123]], "relaxed_in": "r²SCAN", "starting_structure": "a calculated one from the Alexandria database"}, "ground_state": {"method": "r²SCAN", "program": "dft", "energy_above_hull_meV_per_atom": 68, "magnetic_order": "ferromagnetic"}, "notes_on_the_results": {"notes": ["With 2% less and more volume (steps of 0.02 in ln V), and the shape and atoms relaxed, in the same magnetic order, the pressure changes by +4.75 and −4.32 GPa, which is a bulk modulus of 227 GPa. Each 1% of volume changes a by 0.31%, b by 0.24% and c by 0.38%, and the angles too.", "The integral of the spin density's size, which is 1.21 μB per atom, changes by −1.59% when squeezed and by +1.50% when stretched, so d ln m/d ln V is 0.77. The net moment changes by −0.119 and +0.110 μB per formula unit."]}, "run_times": {"this_property": ["r²SCAN relaxation in a fixed cell, 7 runs (9 atoms, 675 k-points, spin-polarised): from 39 s (2 steps) to 1.7 min (3 steps) on 16 vCPUs (Intel Xeon), summing to 7.6 min."]}}